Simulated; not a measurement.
{"formula": "In3Sn4Te8", "space_group": "C2/m", "property": "Mössbauer parameters", "of": {"nucleus": "119Sn"}, "method": {"name": "r²SCAN+rVV10", "program": "dft", "known_error": "In our tests its isomer shifts missed 27 measured ones by 0.12 mm/s on average, and its splittings were typically a quarter off, and too large for tin(II)."}, "notes": ["The parameters are for atoms at rest. Velocities are for the γ ray of 23.87 keV. The splitting has the sign of eQVzz, for the excited level's tabulated quadrupole moment Q of −132 mb (Stone, IAEA, INDC(NDS)-0833, 2021). A site's number counts its element's sites in the structure's order.", "The isomer shift is against CaSnO₃ or SnO₂, from the density at the nucleus by a straight line that is fitted to the measured shifts of 27 sites. How well it ranks similar crystals hasn't been tested.", "Spin–orbit coupling is left out, which can move the gradients at and beside In, Sn and Te. In our tests it moved some heavy elements' by next to nothing, and Bi's in Bi₂Se₃ by over half.", "Where the asymmetry is near 1, the signs and Vzz's axis say little."], "values": {"sites": {"Sn1": {"isomer_shift_mm_per_s": 3.24, "quadrupole_splitting_mm_per_s": 0.22, "Vzz_1e21_V_per_m2": -2.5, "asymmetry": 0.7, "Vzz_axis": "at 42° to its shortest bond (to Te)"}, "Sn2": {"isomer_shift_mm_per_s": 3.13, "quadrupole_splitting_mm_per_s": 0.03}, "Sn3": {"isomer_shift_mm_per_s": 3.24, "quadrupole_splitting_mm_per_s": 0.15, "Vzz_1e21_V_per_m2": -1.66, "asymmetry": 0.88, "Vzz_axis": "at 88° to its shortest bond (to Te)"}}, "mean_isomer_shift_mm_per_s": 3.21}, "structure": {"cell": {"a": 12.295, "b": 12.337, "c": 8.703, "beta": 134.82}, "sites": [["In", "2a", 0, 0, 0], ["In", "4f", 0.25, 0.25, 0.5], ["Sn", "2b", 0, 0.5, 0], ["Sn", "2c", 0, 0, 0.5], ["Sn", "4e", 0.25, 0.25, 0], ["Te", "4g", 0, 0.2485, 0], ["Te", "4h", 0, 0.2535, 0.5], ["Te", "4i", 0.2512, 0, 0.0066], ["Te", "4i", 0.2517, 0, 0.4956]], "relaxed_in": "r²SCAN+rVV10", "starting_structure": "a calculated one from the Alexandria database"}, "ground_state": {"method": "r²SCAN+rVV10", "program": "dft", "energy_above_hull_meV_per_atom": 45, "magnetic_order": "none"}, "notes_on_the_results": {"notes": ["At Sn1, a coarser mesh of k-points changes the quadrupole splitting by 0.03 mm/s.", "At Sn2, a coarser mesh of k-points changes the quadrupole splitting by 0.01 mm/s.", "So its gradient, in 10²¹ V/m², isn't given as a value: Vzz = −0.33 along a (towards a neighbouring Te) and η = 0.04.", "At Sn3, a coarser mesh of k-points changes the quadrupole splitting by 0.01 mm/s.", "By Löwdin's projections, Sn1's valence shell holds 1.80 s and 2.04 p electrons, of which the p orbital along the axis of Vzz holds 0.70 electrons, and the two across it 0.67 each on average; Sn2's valence shell holds 1.81 s and 2.02 p electrons, of which the p orbital along the axis of Vzz holds 0.67 electrons, and the two across it 0.67 each on average; Sn3's valence shell holds 1.80 s and 2.05 p electrons, of which the p orbital along the axis of Vzz holds 0.70 electrons, and the two across it 0.68 each on average. These counts move charge from anions to cations, so they compare only between sites with like neighbours, and to about 0.03 electron. In our tests an imbalance of under 0.2 electron followed the gradient poorly. In a few test crystals an s electron was worth about +3.6 mm/s of shift, and a p electron −0.4."]}, "run_times": {"this_property": ["r²SCAN+rVV10 single point with electric field gradients, 2 runs (15 atoms): 29 s (432 k-points) and 43 s (192 k-points) on 16 vCPUs.", "r²SCAN+rVV10 single point (15 atoms, 192 k-points): 67 s on 16 vCPUs (Intel Xeon).", "Together these used 37 vCPU-minutes."]}}